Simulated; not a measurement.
{"formula": "Mg2Pd9As", "space_group": "P4/mmm", "property": "electric field gradients and quadrupole couplings", "method": {"name": "r²SCAN", "program": "dft", "known_error": "In our tests on 74 crystals, 83 quadrupole couplings of various elements lay typically 10% from the measured ones, and within 25% four times in five, though small ones can be far off."}, "notes": ["The gradients are for atoms at rest. Vzz is the tensor's principal value of largest size. A coupling is the size of eQVzz/h, for the isotope's tabulated quadrupole moment Q (Stone, IAEA, INDC(NDS)-0833, 2021). A site's number counts its element's sites in the structure's order."], "caution": "Some of these results are doubtful; see the notes after them.", "values": {"sites": {"Mg": {"Vzz_1e21_V_per_m2": 0.17, "asymmetry": 0.0, "isotope": "25Mg", "quadrupole_coupling_size_MHz": 0.805, "highest_NQR_line_MHz": 0.241}, "Pd1": {"Vzz_1e21_V_per_m2": null}, "Pd2": {"Vzz_1e21_V_per_m2": null}, "Pd3": {"Vzz_1e21_V_per_m2": null}, "Pd4": {"Vzz_1e21_V_per_m2": null}, "As": {"Vzz_1e21_V_per_m2": 1.1, "asymmetry": 0.0, "Vzz_axis": "along c", "isotope": "75As", "quadrupole_coupling_size_MHz": 8.28, "highest_NQR_line_MHz": 4.14}}}, "structure": {"cell": {"a": 3.915, "c": 11.852}, "sites": [["Mg", "2g", 0, 0, 0.3346], ["Pd", "1c", 0.5, 0.5, 0], ["Pd", "2e", 0, 0.5, 0.5], ["Pd", "2h", 0.5, 0.5, 0.3315], ["Pd", "4i", 0, 0.5, 0.1639], ["As", "1a", 0, 0, 0]], "relaxed_in": "r²SCAN", "starting_structure": "a calculated one from the Alexandria database"}, "ground_state": {"method": "r²SCAN", "program": "dft", "energy_above_hull_meV_per_atom": 86, "magnetic_order": "none"}, "notes_on_the_results": {"notes": ["In 10²¹ V/m², Vzz comes out as −6.75 (asymmetry 0.00) at Pd1, +2.98 (asymmetry 0.87) at Pd2, −3.69 (asymmetry 0.00) at Pd3 and −5.28 (asymmetry 0.10) at Pd4. That isn't given as a value, since it's what is left of large parts that cancel, on which our codes have disagreed.", "At As, a coarser mesh of k-points changes the gradient by 6%.", "By Löwdin's projections, As's p orbital along the axis of Vzz holds 1.09 electrons, and the two across it 1.09 each on average. These counts move charge from anions to cations, so they compare only between sites with like neighbours, and to about 0.03 electron. In our tests an imbalance of under 0.2 electron followed the gradient poorly.", "At Mg, a coarser mesh of k-points may change the gradient by up to a quarter, or by 0.04 × 10²¹ V/m² where it is small.", "Where the asymmetry is near 1, Vzz's sign and axis say little."]}, "run_times": {"this_property": ["r²SCAN single point with electric field gradients (12 atoms, 1,014 k-points): 9 s on 16 vCPUs (AMD EPYC).", "r²SCAN single point with electric field gradients (12 atoms, 486 k-points): 16 s on 4 vCPUs (AMD EPYC).", "r²SCAN single point (12 atoms, 486 k-points): 47 s on 4 vCPUs (Intel Xeon).", "Together these used 6.6 vCPU-minutes."]}}